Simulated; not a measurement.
{"formula": "AcRhF7", "space_group": "P2_1", "property": "band gap", "method": {"name": "HSE06, without phonons or spin–orbit coupling", "program": "dft", "known_error": "In our one test on a magnet of a 4d or 5d metal HSE06's gap was about 2 eV wider than the measured one, and in 44 magnetic insulators of 3d metals it missed by 0.7 eV on average."}, "notes": ["Whether the gap is direct is judged in the zone of the magnetic cell, which is twice as large as the crystal's primitive cell and folds its bands.", "Spin–orbit coupling, which is left out, may change this gap.", "An atomic sphere holds only a third to three quarters of a 4d or 5d ion's spin.", "The remaining notes are on the crystal's structure and ground state.", "The magnetic orders were compared without spin–orbit coupling, which is strong on Rh, and can change which is lowest.", "r²SCAN can choose the wrong magnetic order, or give one to a crystal that really has none."], "caution": "The crystal's structure or ground state is in some doubt; see the notes after the results.", "values": {"band_gap_eV": 2.34, "gap_type": "direct", "least_direct_gap_eV": 2.34, "band_gap_with_spin_orbit_eV": null, "sizes_of_the_largest_moments_within_atomic_spheres_μB": {"Rh": 0.61}}, "structure": {"cell": {"a": 6.766, "b": 5.133, "c": 8.435, "beta": 102.51}, "sites": [["Rh", "2a", 0.1985, 0, 0.2843], ["Ac", "2a", 0.3319, 1.008, 0.8187], ["F", "2a", -0.0215, 0.2135, 0.721], ["F", "2a", 0.0338, 0.7118, 0.732], ["F", "2a", 0.1584, -0.0114, 0.0484], ["F", "2a", 0.2378, 1.0094, 0.5196], ["F", "2a", 0.3736, 0.2879, 0.2852], ["F", "2a", 0.398, 0.5055, 0.9297], ["F", "2a", 0.428, 0.7836, 0.3064]], "relaxed_in": "r²SCAN", "starting_structure": "a guess, made by putting other elements into another crystal's structure, and relaxing or resizing it with learned potentials"}, "ground_state": {"method": "r²SCAN", "program": "dft", "energy_above_hull_meV_per_atom": 0, "band_gap_eV": 0.53, "band_gap_with_spin_orbit_eV": 0.48, "magnetic_order": "antiferromagnetic"}, "notes_on_the_results": {"notes": ["HSE06 with spin–orbit coupling isn't set up here for magnets. The change that the coupling makes in r²SCAN would leave a gap of 2.30 eV, but what it does to this partly filled shell there needn't hold in HSE06.", "The remaining notes are on the crystal's structure and ground state.", "The crystal's relaxation moved far from the starting structure."]}, "run_times": {"this_property": ["HSE06 single point with band energies (36 atoms, 8 k-points, bands at 3 k-points, spin-polarised): 2.3 min on 32 vCPUs (Intel Xeon)."]}}